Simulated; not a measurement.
{"series": "Light impurities in Nb₂N, between the sites", "what_changes": "the guest", "about": "These values are gathered from the members' own records, and the series may have further members that aren't given here. A pair of members is compared in the methods that have both. The methods disagree on it if two put it in opposite orders, each by more than any stated margin, and it's otherwise too close to tell if one is within that margin. Signs are counted likewise. A percentage is null where the mean size is within the margin. Agreement between methods doesn't show that they're right.", "quantities": [{"quantity": "the static solution energy from the guest's element, in eV", "methods_and_checks": ["Calculated in VASP, in an ideal crystal, at r²SCAN's structures, which began from learned potentials' searches. The other methods are single points. We found no sound measurement for this sort of guest and host, so these values are unchecked."], "members": [{"member": "H", "note": "The guest's element is taken as H₂ gas.", "r²SCAN": -0.06, "r²SCAN+rVV10": -0.11, "PBEsol": -0.26, "RPBE": 0.1}, {"member": "B", "note": "The guest's element is taken as α-rhombohedral B. In its lowest form the guest has taken a host atom's site, and pushed that atom out. This crystal has empty places, and in the lowest interstitial at least one of its atoms has left its own site, which may take a high barrier. The values assume that such an atom stays near, though it may go off altogether and leave the guest with a vacancy. By the quicker settings, the guest in the undisturbed crystal lies about 0.1 eV higher, and would have a higher solution energy, a stronger binding to vacancies and perhaps a lower barrier, by up to that much. Its own record lists a doubt.", "r²SCAN": -0.03, "r²SCAN+rVV10": -0.03, "PBEsol": 0.09, "RPBE": 0.07}, {"member": "C", "note": "The guest's element is taken as diamond, which is not its standard state. In its lowest form the guest has taken a host atom's site, and pushed that atom out. This crystal has empty places, and in the lowest interstitial at least one of its atoms has left its own site, which may take a high barrier. The values assume that such an atom stays near, though it may go off altogether and leave the guest with a vacancy. By the quicker settings, the guest in the undisturbed crystal lies about 0.1 eV higher, and would have a higher solution energy, a stronger binding to vacancies and perhaps a lower barrier, by up to that much. Its own record lists a doubt.", "r²SCAN": -0.59, "r²SCAN+rVV10": -0.61, "PBEsol": -0.5, "RPBE": -0.44}, {"member": "O", "note": "The guest's element is taken as O₂ gas.", "r²SCAN": -2.69, "r²SCAN+rVV10": -2.84, "PBEsol": -2.61, "RPBE": -1.86}, {"member": "F", "note": "The guest's element is taken as F₂ gas.", "r²SCAN": -0.87, "r²SCAN+rVV10": -0.95, "PBEsol": -0.4, "RPBE": -0.03}, {"member": "Cl", "note": "The guest's element is taken as Cl₂ gas. In its lowest form the guest has taken a host atom's site, and pushed that atom out. This crystal has empty places, and in the lowest interstitial at least one of its atoms has left its own site, which may take a high barrier. The values assume that such an atom stays near, though it may go off altogether and leave the guest with a vacancy. By the quicker settings, the guest in the undisturbed crystal lies about 0.3 eV higher, and would have a higher solution energy, a stronger binding to vacancies and perhaps a lower barrier, by up to that much. Its own record lists a doubt.", "r²SCAN": 3.67, "r²SCAN+rVV10": 3.5, "PBEsol": 3.4, "RPBE": 4.17}], "agreement": {"margin": 0.03, "all methods": {"on_each_member's_sign": {"agree": 3, "disagree": 1, "too_close_to_tell": 2}, "on_each_pair's_order": {"agree": 13, "disagree": 1, "too_close_to_tell": 1}}, "r²SCAN+rVV10 against r²SCAN": {"on_each_member's_sign": {"agree": 5, "disagree": 0, "too_close_to_tell": 1}, "on_each_pair's_order": {"agree": 14, "disagree": 0, "too_close_to_tell": 1}, "mean_difference": -0.0783, "mean_absolute_difference_as_percent_of_the_mean_size": 5.9, "mean_absolute_difference_in_changes_between_members_as_percent_of_their_mean_size": 3.6}, "PBEsol against r²SCAN": {"on_each_member's_sign": {"agree": 5, "disagree": 0, "too_close_to_tell": 1}, "on_each_pair's_order": {"agree": 13, "disagree": 1, "too_close_to_tell": 1}, "mean_difference": 0.0483, "mean_absolute_difference_as_percent_of_the_mean_size": 15.5, "mean_absolute_difference_in_changes_between_members_as_percent_of_their_mean_size": 13.4}, "RPBE against r²SCAN": {"on_each_member's_sign": {"agree": 3, "disagree": 1, "too_close_to_tell": 2}, "on_each_pair's_order": {"agree": 13, "disagree": 1, "too_close_to_tell": 1}, "mean_difference": 0.43, "mean_absolute_difference_as_percent_of_the_mean_size": 32.6, "mean_absolute_difference_in_changes_between_members_as_percent_of_their_mean_size": 17.4}}}, {"quantity": "the static migration barrier in the easiest direction, in eV", "methods_and_checks": [{"for": ["H"], "about": "Calculated in VASP, in an ideal crystal, at r²SCAN's structures, which began from learned potentials' searches. The other methods are single points. A check against measurements of hydrogen in compounds had too few cases for a verdict."}, {"for": ["B", "C", "O"], "about": "Calculated in VASP, in an ideal crystal, at r²SCAN's structures, which began from learned potentials' searches. The other methods are single points. A check against measurements of B, C, N or O in compounds had too few cases for a verdict."}, {"for": ["F", "Cl"], "about": "Calculated in VASP, in an ideal crystal, at r²SCAN's structures, which began from learned potentials' searches. The other methods are single points. We found no sound measurement for this sort of guest and host, so these values are unchecked."}], "members": [{"member": "H", "r²SCAN": 0.52, "r²SCAN+rVV10": 0.54, "PBEsol": 0.61, "RPBE": 0.51}, {"member": "B", "note": "In its lowest form the guest has taken a host atom's site, and pushed that atom out. This crystal has empty places, and in the lowest interstitial at least one of its atoms has left its own site, which may take a high barrier. The values assume that such an atom stays near, though it may go off altogether and leave the guest with a vacancy. By the quicker settings, the guest in the undisturbed crystal lies about 0.1 eV higher, and would have a higher solution energy, a stronger binding to vacancies and perhaps a lower barrier, by up to that much. Its own record lists a doubt.", "r²SCAN": 2.77, "r²SCAN+rVV10": 2.78, "PBEsol": 2.75, "RPBE": 2.66}, {"member": "C", "note": "In its lowest form the guest has taken a host atom's site, and pushed that atom out. This crystal has empty places, and in the lowest interstitial at least one of its atoms has left its own site, which may take a high barrier. The values assume that such an atom stays near, though it may go off altogether and leave the guest with a vacancy. By the quicker settings, the guest in the undisturbed crystal lies about 0.1 eV higher, and would have a higher solution energy, a stronger binding to vacancies and perhaps a lower barrier, by up to that much. Its own record lists a doubt.", "r²SCAN": 3.09, "r²SCAN+rVV10": 3.11, "PBEsol": 3.18, "RPBE": 2.98}, {"member": "O", "r²SCAN": 1.73, "r²SCAN+rVV10": 1.77, "PBEsol": 1.88, "RPBE": 1.57}, {"member": "F", "note": "Its own record lists a doubt.", "r²SCAN": 0.66, "r²SCAN+rVV10": 0.66, "PBEsol": 0.6, "RPBE": 0.53}, {"member": "Cl", "note": "In its lowest form the guest has taken a host atom's site, and pushed that atom out. This crystal has empty places, and in the lowest interstitial at least one of its atoms has left its own site, which may take a high barrier. The values assume that such an atom stays near, though it may go off altogether and leave the guest with a vacancy. By the quicker settings, the guest in the undisturbed crystal lies about 0.3 eV higher, and would have a higher solution energy, a stronger binding to vacancies and perhaps a lower barrier, by up to that much. With vacancies in equilibrium, r²SCAN has at most about 10^-7 of the guests as interstitials at 400 °C. Its own record lists a doubt.", "r²SCAN": 0.97, "r²SCAN+rVV10": 0.98, "PBEsol": 1.26, "RPBE": 1.0}], "agreement": {"margin": 0.03, "all methods": {"on_each_member's_sign": {"agree": 6, "disagree": 0}, "on_each_pair's_order": {"agree": 14, "disagree": 0, "too_close_to_tell": 1}}, "r²SCAN+rVV10 against r²SCAN": {"on_each_member's_sign": {"agree": 6, "disagree": 0}, "on_each_pair's_order": {"agree": 15, "disagree": 0}, "mean_difference": 0.0167, "mean_absolute_difference_as_percent_of_the_mean_size": 1.0, "mean_absolute_difference_in_changes_between_members_as_percent_of_their_mean_size": 1.2}, "PBEsol against r²SCAN": {"on_each_member's_sign": {"agree": 6, "disagree": 0}, "on_each_pair's_order": {"agree": 14, "disagree": 0, "too_close_to_tell": 1}, "mean_difference": 0.09, "mean_absolute_difference_as_percent_of_the_mean_size": 7.2, "mean_absolute_difference_in_changes_between_members_as_percent_of_their_mean_size": 11.3}, "RPBE against r²SCAN": {"on_each_member's_sign": {"agree": 6, "disagree": 0}, "on_each_pair's_order": {"agree": 14, "disagree": 0, "too_close_to_tell": 1}, "mean_difference": -0.0817, "mean_absolute_difference_as_percent_of_the_mean_size": 5.6, "mean_absolute_difference_in_changes_between_members_as_percent_of_their_mean_size": 6.6}}}, {"quantity": "log₁₀ of a lone interstitial's diffusivity in m²/s, in the fastest direction at 400 °C, by transition-state theory with the guest's own vibrations", "methods_and_checks": [{"for": ["H"], "about": "Calculated in VASP, in an ideal crystal, at r²SCAN's structures, which began from learned potentials' searches. The other methods are single points. A check against measurements of hydrogen in compounds had too few cases for a verdict."}, {"for": ["B", "C", "O"], "about": "Calculated in VASP, in an ideal crystal, at r²SCAN's structures, which began from learned potentials' searches. The other methods are single points. A check against measurements of B, C, N or O in compounds had too few cases for a verdict."}, {"for": ["F", "Cl"], "about": "Calculated in VASP, in an ideal crystal, at r²SCAN's structures, which began from learned potentials' searches. The other methods are single points. We found no sound measurement for this sort of guest and host, so these values are unchecked."}], "members": [{"member": "H", "r²SCAN": -10.7, "r²SCAN+rVV10": -10.8, "PBEsol": -11.3, "RPBE": -10.5}, {"member": "B", "note": "In its lowest form the guest has taken a host atom's site, and pushed that atom out. This crystal has empty places, and in the lowest interstitial at least one of its atoms has left its own site, which may take a high barrier. The values assume that such an atom stays near, though it may go off altogether and leave the guest with a vacancy. By the quicker settings, the guest in the undisturbed crystal lies about 0.1 eV higher, and would have a higher solution energy, a stronger binding to vacancies and perhaps a lower barrier, by up to that much. Its own record lists a doubt.", "r²SCAN": -27.5, "r²SCAN+rVV10": -27.6, "PBEsol": -27.2, "RPBE": -26.6}, {"member": "C", "note": "In its lowest form the guest has taken a host atom's site, and pushed that atom out. This crystal has empty places, and in the lowest interstitial at least one of its atoms has left its own site, which may take a high barrier. The values assume that such an atom stays near, though it may go off altogether and leave the guest with a vacancy. By the quicker settings, the guest in the undisturbed crystal lies about 0.1 eV higher, and would have a higher solution energy, a stronger binding to vacancies and perhaps a lower barrier, by up to that much. Its own record lists a doubt.", "r²SCAN": -29.8, "r²SCAN+rVV10": -30.0, "PBEsol": -30.5, "RPBE": -29.1}, {"member": "O", "r²SCAN": -19.0, "r²SCAN+rVV10": -19.3, "PBEsol": -20.1, "RPBE": -17.8}, {"member": "F", "note": "Its own record lists a doubt.", "r²SCAN": -11.4, "r²SCAN+rVV10": -11.4, "PBEsol": -11.0, "RPBE": -10.5}, {"member": "Cl", "note": "In its lowest form the guest has taken a host atom's site, and pushed that atom out. This crystal has empty places, and in the lowest interstitial at least one of its atoms has left its own site, which may take a high barrier. The values assume that such an atom stays near, though it may go off altogether and leave the guest with a vacancy. By the quicker settings, the guest in the undisturbed crystal lies about 0.3 eV higher, and would have a higher solution energy, a stronger binding to vacancies and perhaps a lower barrier, by up to that much. With vacancies in equilibrium, r²SCAN has at most about 10^-7 of the guests as interstitials at 400 °C. Its own record lists a doubt.", "r²SCAN": -14.5, "r²SCAN+rVV10": -14.5, "PBEsol": -16.5, "RPBE": -14.7}], "agreement": {"margin": 0.3, "all methods": {"on_each_member's_sign": {"agree": 6, "disagree": 0}, "on_each_pair's_order": {"agree": 14, "disagree": 0, "too_close_to_tell": 1}}, "r²SCAN+rVV10 against r²SCAN": {"on_each_member's_sign": {"agree": 6, "disagree": 0}, "on_each_pair's_order": {"agree": 15, "disagree": 0}, "mean_difference": -0.117, "mean_absolute_difference_as_percent_of_the_mean_size": 0.6, "mean_absolute_difference_in_changes_between_members_as_percent_of_their_mean_size": 1.4}, "PBEsol against r²SCAN": {"on_each_member's_sign": {"agree": 6, "disagree": 0}, "on_each_pair's_order": {"agree": 14, "disagree": 0, "too_close_to_tell": 1}, "mean_difference": -0.617, "mean_absolute_difference_as_percent_of_the_mean_size": 4.5, "mean_absolute_difference_in_changes_between_members_as_percent_of_their_mean_size": 11.0}, "RPBE against r²SCAN": {"on_each_member's_sign": {"agree": 6, "disagree": 0}, "on_each_pair's_order": {"agree": 14, "disagree": 0, "too_close_to_tell": 1}, "mean_difference": 0.617, "mean_absolute_difference_as_percent_of_the_mean_size": 3.6, "mean_absolute_difference_in_changes_between_members_as_percent_of_their_mean_size": 6.3}}}]}